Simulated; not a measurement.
{"formula": "CdGa4As4Se", "space_group": "R3m", "property": "point defect", "of": {"defect": "As vacancy", "site": ["As", "3a", 0, 0, 0.0513]}, "method": {"name": "DD-RSH-CAM supercell at one k-point, with the atoms held where r²SCAN left them after a search in PBEsol, and corrected for its size", "program": "VASP 6.6.1, with our DFT code for the band gap and the permittivities, and pydefect 0.10.1 for the correction", "known_error": "Seven anion vacancies' levels were 0.2 eV from measured ones on average."}, "caution": "Some of these results are doubtful; see the notes after them.", "structure": {"cell": {"a": 4.042, "c": 50.452}, "sites": [["Cd", "3a", 0, 0, 0], ["Ga", "3a", 0, 0, 0.1964], ["Ga", "3a", 0, 0, 0.4004], ["Ga", "3a", 0, 0, 0.5941], ["Ga", "3a", 0, 0, 0.7984], ["As", "3a", 0, 0, 0.0513], ["As", "3a", 0, 0, 0.2453], ["As", "3a", 0, 0, 0.4493], ["As", "3a", 0, 0, 0.8473], ["Se", "3a", 0, 0, 0.6422]], "relaxed_in": "r²SCAN", "starting_structure": "a calculated one from the Materials Project"}, "values": {"host_band_gap_eV": 1.29, "stable_charges": [3, 1, 0, -1], "further_charges_may_be_stable": true, "transition_levels": [{"charges": "+3/+1", "above_valence_band_eV": 0.26, "below_conduction_band_eV": 1.03}, {"charges": "+1/0", "above_valence_band_eV": 1.01, "below_conduction_band_eV": 0.28}, {"charges": "0/-1", "above_valence_band_eV": 1.05, "below_conduction_band_eV": 0.25}]}, "ground_state": {"method": "r²SCAN", "program": "our DFT code", "energy_above_hull_meV_per_atom": 24, "magnetic_order": "none"}, "notes_on_the_results": {"notes": ["Charges from +3 to −3 were calculated, in a supercell of 70 atoms whose images lie 10.7 Å apart. There, at one mean-value k-point, away from Γ, VASP relaxed 25 defect structures with PBEsol, and then, with r²SCAN, the best at each charge that the defect held. A relaxation stops, often at its first step in the second functional, once it is predicted to gain under 4 meV more in the first or 8 meV in the second, and that gain is counted. One that runs out of steps may have up to 50 meV left. The size correction (after Kumagai and Oba) uses a static permittivity of 13.3 to 13.4 by axis. Of three sites it is on the one that is lowest at a charge of +3, by 0.36 and 0.79 eV in PBEsol. Its other charges were started only there, and on another site its levels may differ. Of the four sites that As has, only three were calculated.", "VASP then ran DD-RSH-CAM on seven of the defect's structures and on the perfect cell, with the atoms held. Those are the states that were stable in r²SCAN or might become so, and the hybrid hasn't tested any other charge. The valence-band top is the perfect cell's highest level, moved by r²SCAN's step from its k-point to the true top, and the gap of 1.3 eV is DD-RSH-CAM's by our DFT code. DD-RSH-CAM's share of exact exchange falls from 100% at short range to 9% at long range, which is the inverse of the crystal's electronic permittivity, and is half way between at 0.4 Å.", "As the Fermi level rises through the gap, the defect's charge goes from +3 to +1, then 0, then −1. (+3/+1) lies 0.26 eV above the valence-band top and 1.03 eV below the conduction-band bottom. It takes more than one electron at once (negative U), and there the charge +2 lies 0.33 eV higher. (+1/0) lies 1.01 eV above the valence-band top and 0.28 eV below the conduction-band bottom. (0/−1) lies 1.05 eV above the valence-band top and 0.25 eV below the conduction-band bottom.", "Counting from the valence-band top, the study from r²SCAN's energies, in HSE06's gap of 1.1 eV, has (+3/+1) at 0.07 eV; (+1/0) at 0.59 eV; (0/−1) at 0.75 eV. That puts (+3/+1) 1.04 eV, (+1/0) 0.52 eV and (0/−1) 0.36 eV below HSE06's conduction-band bottom.", "At a charge of +3, its 3 nearest Ga (at first 2.47 Å away) move about 0.55 Å outwards, and its nearest Cd (at first 2.59 Å away) moves about 0.9 Å outwards. At a charge of +1, one Cd atom nearby moves 1.2 Å towards the site, and then has 1 Ga at 2.92 Å and 3 Se at 3.01 to 3.22 Å. At a charge of 0, with one unpaired electron and 55% of the atoms' spin on two Ga and one Cd, one Cd atom nearby moves 2.5 Å, into the empty site, and then has 3 Ga at 2.67 to 2.82 Å. At a charge of −1, one Cd atom nearby moves 2.5 Å, into the empty site, and then has 3 Ga at 2.52 to 2.74 Å.", "That near the valence-band top, and at so high a charge, (+3/+1) may not lie in the gap at all, given the error of the correction for the cell's size.", "At a charge of 0 and −1 it has in effect become Cd on As's site beside a vacancy of Cd. No barrier to that change was calculated, so a plain vacancy may persist, with other levels. Only the nearest neighbours are listed, so longer bonds may be left out.", "The study in r²SCAN has these doubts, which the hybrid hasn't tested. With the Fermi level at the valence-band top, Se on As's site and a distant vacancy of Se together cost 1.1 eV less, so there this vacancy may turn into such a pair.", "The charge 0 is stable by only 0.02 eV, which is within this method's error, so it may not be stable at all.", "The remaining notes are on the crystal's structure and ground state.", "At its size, the gap in r²SCAN is typically 20 to 40% too narrow, by our tests, and can be under half the real one."]}, "run_times": {"this_property": ["Our DFT code, r²SCAN DFPT permittivity and Born charges with their ground state (10 atoms, 196 k-points, further k-points of its own for the field's response): 8.5 min on 4 vCPUs (Intel Xeon 6975P-C).", "Our DFT code, RPA@r²SCAN dielectric matrix at one q-point with its ground state (10 atoms, 4 k-points, 993 empty bands, 150 eV screening cutoff): 18 s on 16 vCPUs (AMD EPYC).", "Our DFT code, DD-RSH-CAM single point (10 atoms, 100 k-points): 74 min on 16 vCPUs (AMD EPYC).", "Our DFT code, DD-RSH-CAM's screened stand-in single point with band energies (10 atoms, 100 k-points, bands at 1 k-point): 87 min on 16 vCPUs (Intel Xeon).", "Our DFT code, r²SCAN single point (10 atoms, 49 k-points): 10 s on 4 vCPUs (AMD EPYC).", "Our DFT code, HSE06 single point with band energies (10 atoms, 100 k-points, bands at 1 k-point): 60 min on 16 vCPUs (AMD EPYC).", "Our DFT code, r²SCAN single point with band energies (10 atoms, 100 k-points, bands at 4 k-points): 12 s on 4 vCPUs (AMD EPYC).", "Our DFT code, r²SCAN DFPT Γ-point phonons, permittivity and Born charges with their ground state (10 atoms, 196 k-points, further k-points of its own for the field's response): 2.5 min on 16 vCPUs (AMD EPYC).", "pydefect, finite-size charge corrections, 38 runs: 2 to 4 s each on 4 vCPUs, summing to 88 s.", "Its runs, timed or not, include those on the perfect crystal, and the semilocal search for the defect's structures."]}}